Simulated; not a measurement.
{"formula": "SrGa4O7", "space_group": "C2/c", "property": "infrared spectrum", "method": {"name": "r²SCAN, from the harmonic vibrations at Γ and the Born charges", "program": "dft", "known_error": "In our tests of r²SCAN on 200 measured infrared and Raman lines of 41 crystals, half of the frequencies were within 1.6% and nine in ten within 7%, soft ones worst, but no intensity was compared with a measurement."}, "notes": ["By symmetry, the optical modes are 17Ag + 19Bg, seen in Raman spectra alone; and 16Au + 17Bu, seen in infrared spectra alone.", "The lines are at their harmonic, transverse frequencies. Stability away from Γ wasn't calculated. Only some are described one by one, mostly the strongest. Intensities are areas, averaged over directions and for a mole of the formula as it's written. A relative one has the largest as 100, and is null where symmetry forbids the line. Brackets give the direction of the field that is absorbed. Only the main shares of the kinetic energy are given. A line with no motion named may still stretch bonds.", "The remaining notes are on the crystal's structure and ground state.", "The gap in r²SCAN is typically 20 to 30% too narrow, by our tests."], "values": {"infrared_active_lines": 33, "strongest_line_cm-1": 647, "its_intensity_km_per_mol": 1045, "total_intensity_km_per_mol": 6573, "highest_polar_longitudinal_frequency_cm-1": 854, "lines": [{"frequency_cm-1": 74, "symmetry": "Bg", "relative_intensity": null, "raman_active": true, "kinetic_energy": "O 41%, Ga 35%, Sr 24%"}, {"frequency_cm-1": 445, "symmetry": "Bu (⊥ b)", "relative_intensity": 74, "raman_active": false, "kinetic_energy": "O 81%, Ga 19%"}, {"frequency_cm-1": 483, "symmetry": "Au (∥ b)", "relative_intensity": 39, "raman_active": false, "kinetic_energy": "O 73%, Ga 27%", "motion": "stretches Ga–O"}, {"frequency_cm-1": 486, "symmetry": "Bu (⊥ b)", "relative_intensity": 52, "raman_active": false, "kinetic_energy": "O 75%, Ga 25%"}, {"frequency_cm-1": 574, "symmetry": "Bu (⊥ b)", "relative_intensity": 57, "raman_active": false, "kinetic_energy": "O 89%", "motion": "stretches Ga–O"}, {"frequency_cm-1": 647, "symmetry": "Bu (⊥ b)", "relative_intensity": 100, "raman_active": false, "kinetic_energy": "O 89%", "motion": "stretches Ga–O"}, {"frequency_cm-1": 682, "symmetry": "Bu (⊥ b)", "relative_intensity": 56, "raman_active": false, "kinetic_energy": "O 89%", "motion": "stretches Ga–O"}, {"frequency_cm-1": 748, "symmetry": "Au (∥ b)", "relative_intensity": 56, "raman_active": false, "kinetic_energy": "O 93%", "motion": "stretches Ga–O"}, {"frequency_cm-1": 811, "symmetry": "Au (∥ b)", "relative_intensity": 30, "raman_active": false, "kinetic_energy": "O 95%", "motion": "stretches Ga–O"}, {"frequency_cm-1": 828, "symmetry": "Bu (⊥ b)", "relative_intensity": 0, "raman_active": false, "kinetic_energy": "O 92%", "motion": "stretches Ga–O"}], "all_absorbing_lines_cm-1": [89, 112, 117, 135, 139, 150, 157, 182, 184, 197, 199, 221, 245, 245, 275, 284, 287, 311, 364, 445, 463, 483, 486, 559, 574, 637, 647, 652, 682, 748, 773, 811, 828], "their_relative_intensities": [4, 17, 5, 8, 0, 11, 1, 24, 1, 0, 0, 5, 13, 2, 6, 1, 7, 4, 9, 74, 15, 39, 52, 6, 57, 21, 100, 1, 56, 56, 4, 30, 0]}, "structure": {"cell": {"a": 13.488, "b": 9.214, "c": 5.712, "beta": 105.81}, "sites": [["Sr", "4e", 0, 0.1869, 0.25], ["Ga", "8f", 0.1195, 0.4396, 0.7595], ["Ga", "8f", 0.1684, 0.0881, 0.7971], ["O", "4e", 0, 0.4651, 0.25], ["O", "8f", 0.1163, 0.0456, 0.053], ["O", "8f", 0.1205, 0.2576, 0.6466], ["O", "8f", 0.1887, 0.4375, 0.0946]], "relaxed_in": "r²SCAN", "starting_structure": "a measured one from the Crystallography Open Database"}, "ground_state": {"method": "r²SCAN", "program": "dft", "energy_above_hull_meV_per_atom": 4, "magnetic_order": "none"}, "notes_on_the_results": {"notes": ["The Born charges, as means over directions and each element's atoms, are 2.45 for Sr, 2.75 for Ga and −1.92 for O."]}, "run_times": {"this_property": ["r²SCAN DFPT Γ-point phonons, permittivity and Born charges with their ground state (24 atoms, 32 k-points, 192-point k-mesh for the field's response in a reduced basis): 9.1 min on 16 vCPUs (AMD EPYC)."]}}